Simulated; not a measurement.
{"formula": "Ca6Au2Sn7", "space_group": "C2/m", "property": "electric field gradients and quadrupole couplings", "method": {"name": "r²SCAN", "program": "dft", "known_error": "These runs use's own PAW data, which differ from the ground state's."}, "notes": ["The gradients are for atoms at rest. Vzz is the tensor's principal value of largest size. A coupling is the size of eQVzz/h, for the isotope's tabulated quadrupole moment Q (Stone, IAEA, INDC(NDS)-0833, 2021). A site's number counts its element's sites in the structure's order.", "Spin–orbit coupling is left out, which can move the gradients at and beside Au and Sn. In our tests it moved some heavy elements' by next to nothing, and Bi's in Bi₂Se₃ by over half."], "caution": "Some of these results are doubtful; see the notes after them.", "structure": {"cell": {"a": 14.525, "b": 4.599, "c": 12.551, "beta": 94.37}, "sites": [["Ca", "4i", 0.1968, 0, 0.7926], ["Ca", "4i", 0.3663, 0, 0.4952], ["Ca", "4i", 0.4587, 0, 0.7966], ["Au", "4i", 0.1759, 0, 0.1174], ["Sn", "2a", 0, 0, 0], ["Sn", "4i", 0.01, 0, 0.6176], ["Sn", "4i", 0.1823, 0, 0.3353], ["Sn", "4i", 0.3484, 0, 0.0235]], "relaxed_in": "r²SCAN", "starting_structure": "a guess, made by putting other elements into another crystal's structure, and relaxing or resizing it with learned potentials"}, "values": {"sites": {"Ca1": {"Vzz_1e21_V_per_m2": 1.17, "asymmetry": 0.24, "isotope": "43Ca", "quadrupole_coupling_size_MHz": 1.15, "highest_NQR_line_MHz": 0.246}, "Ca2": {"Vzz_1e21_V_per_m2": 0.55, "asymmetry": 0.8, "isotope": "43Ca", "quadrupole_coupling_size_MHz": 0.538, "highest_NQR_line_MHz": 0.107}, "Ca3": {"Vzz_1e21_V_per_m2": 0.37, "asymmetry": 0.39, "isotope": "43Ca", "quadrupole_coupling_size_MHz": 0.364, "highest_NQR_line_MHz": 0.077}, "Au": {"Vzz_1e21_V_per_m2": -14.0, "asymmetry": 0.62, "Vzz_axis": "towards a neighbouring Sn", "isotope": "197Au", "quadrupole_coupling_size_MHz": 185, "highest_NQR_line_MHz": 98.4}, "Sn1": {"Vzz_1e21_V_per_m2": -20.2, "asymmetry": 0.32}, "Sn2": {"Vzz_1e21_V_per_m2": -14.7, "asymmetry": 0.74}, "Sn3": {"Vzz_1e21_V_per_m2": 15.1, "asymmetry": 0.05}, "Sn4": {"Vzz_1e21_V_per_m2": -19.6, "asymmetry": 0.0}}}, "ground_state": {"method": "r²SCAN", "program": "dft", "energy_above_hull_meV_per_atom": 35, "magnetic_order": "none"}, "notes_on_the_results": {"notes": ["By Löwdin's projections in the DFT code, Au's d orbitals hold 9.63 electrons, and dxy + dx²−y² − (dxz + dyz)/2 − dz² is −0.02, with z along the axis of Vzz. These counts move charge from anions to cations, so they compare only between sites with like neighbours, and to about 0.03 electron. A positive imbalance makes Vzz more positive, but uneven p orbitals, which aren't counted, often outweigh it.", "The gradient at Au is less sure than the known error says. Those of linear gold(I) were 11 to 38% too small, and those of square-planar gold(III) up to 1.9 mm/s off, most of all where the measured one is near zero.", "At Ca1, Ca2, Ca3, Sn1, Sn2, Sn3 and Sn4, a coarser mesh of k-points may change the gradient by up to a quarter, or by 0.04 × 10²¹ V/m² where it is small.", "Where the asymmetry is near 1, Vzz's sign and axis say little."]}, "run_times": {"this_property": ["r²SCAN single point with electric field gradients (15 atoms, 540 k-points): 68 s on 16 vCPUs (Intel Xeon).", "r²SCAN single point with electric field gradients on a coarser k-mesh as a check (15 atoms, 225 k-points): 2.2 min on 4 vCPUs (Intel Xeon).", "r²SCAN single point (15 atoms, 225 k-points): 28 s on 16 vCPUs (AMD EPYC).", "Together these used 34 vCPU-minutes."]}}